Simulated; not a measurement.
{"material": "Hf(0001) on TiSi₂(001) (C49 structure)", "family": "metal films on ceramics with which they would react", "design": {"metal": "Hf(0001)", "substrate": "C49-TiSi2(001)"}, "interface": "Hf(0001) on TiSi₂(001) (C49 structure)", "metal_structure": "hcp", "model": "A clean film on a clean face, at 0 K. It is strained to a common cell with at least six of its atoms to a layer, and never to a smaller one or a multiple of that, even where the two lattices match, so it usually meets the face at many different sites. The work of adhesion is the work to part them, or twice the metal's surface energy if that is less. The contact angle follows from it by the Young–Dupré equation.", "method": "r²SCAN+rVV10 with PAW at 450 eV, in the DFT code. The learned potential PET-MAD searched for the face's reconstruction and the film's placing, and DFT relaxed the lowest that it found, with the ceramic's lower half held and the film's outer layers rigid. There is no dipole correction. Each material's crystal and surface energy, and an insulator's band edges, were calculated once beforehand, and aren't among this design's timed runs.", "check_against_measurements": {"summary": "This method failed its check. On 45 pairs that would react, changes in the work of adhesion were 1.3 J/m² from those of liquid drops, mostly read at second hand, where 0.45 was allowed and predicting none gives 0.94. Under half of the large changes had the right sign. The drops' works were divided by 0.78, for temperature. A real drop lies on the products of its reaction, while this film lies on the unreacted crystal. The angle was not scored, and the height and any barrier are unchecked.", "properties": {}}, "work_of_adhesion_J_per_m2": 4.0, "work_to_part_J_per_m2": 4.0, "work_to_part_before_sides_relax_J_per_m2": 4.22, "work_to_part_by_PET_MAD_J_per_m2": 3.85, "given_back_as_sides_relax_J_per_m2": {"film": 0.15, "ceramic": 0.08}, "contact_angle_degrees": 32, "metal_surface_energy_J_per_m2": 2.17, "ceramic_surface_energy_mean_of_both_faces_J_per_m2": 1.88, "first_layer_above_highest_ceramic_atom_angstrom": 2.01, "first_layer_to_nearest_ceramic_atom": {"Hf–Ti": {"least_angstrom": 2.86, "mean_angstrom": 3.18, "film_atoms": 11, "film_atoms_near_the_least": 7, "near_means_within_angstrom": 0.35}, "Hf–Si": {"least_angstrom": 2.63, "mean_angstrom": 2.71, "film_atoms": 11, "film_atoms_near_the_least": 11, "near_means_within_angstrom": 0.35}}, "in_the_top_angstrom_of_a_cell_of_the_bare_face": "2 Si and 1 Ti", "area_angstrom2": 94.9, "film_principal_strains": [0.0233, -0.0412], "angle_as_laid_between_film_shortest_in_plane_bond_and_face_shortest_repeat_degrees": 11.4, "k_mesh": [3, 3, 1], "crystals": ["TiSi₂ is indexed in Cmcm, with a = 3.521 Å, b = 13.469 Å, c = 3.562 Å, as DFT relaxed it. It started from the Materials Project's entry mp-1077503, which PET-MAD relaxed first."], "structure_relaxed_by_PET_MAD": {"cell_angstrom": [[-7.852, -3.407, 0.0], [4.289, -10.221, 0.0], [0.0, 0.0, 29.873]], "elements": ["Ti", "Ti", "Ti", "Ti", "Si", "Si", "Si", "Si", "Si", "Si", "Si", "Si", "Ti", "Ti", "Ti", "Ti", "Si", "Si", "Si", "Si", "Si", "Si", "Si", "Si", "Ti", "Ti", "Ti", "Ti", "Si", "Si", "Si", "Si", "Si", "Si", "Si", "Si", "Ti", "Ti", "Ti", "Ti", "Si", "Si", "Si", "Si", "Si", "Si", "Si", "Si", "Ti", "Ti", "Ti", "Ti", "Si", "Si", "Si", "Si", "Si", "Si", "Si", "Si", "Ti", "Ti", "Ti", "Ti", "Si", "Si", "Si", "Si", "Si", "Si", "Si", "Si", "Hf", "Hf", "Hf", "Hf", "Hf", "Hf", "Hf", "Hf", "Hf", "Hf", "Hf", "Hf", "Hf", "Hf", "Hf", "Hf", "Hf", "Hf", "Hf", "Hf", "Hf", "Hf", "Hf", "Hf", "Hf", "Hf", "Hf", "Hf", "Hf", "Hf", "Hf", "Hf", "Hf", "Hf", "Hf", "Hf", "Hf", "Hf", "Hf", "Hf", "Hf", "Hf", "Hf", "Hf"], "positions_angstrom": [[-3.992, -9.877, 5.693], [-3.101, -6.47, 5.693], [-2.21, -3.063, 5.693], [2.969, -9.877, 5.693], [-0.735, -5.268, 5.5], [0.155, -1.861, 5.5], [-2.517, -12.082, 5.5], [-1.626, -8.675, 5.5], [-5.485, -7.667, 5.622], [-4.594, -4.26, 5.622], [0.585, -11.074, 5.622], [1.476, -7.667, 5.622], [0.416, -3.749, 7.372], [-6.545, -3.749, 7.372], [-1.366, -10.563, 7.372], [-0.475, -7.156, 7.372], [-2.975, -8.322, 7.392], [-2.084, -4.915, 7.392], [-1.193, -1.508, 7.392], [-3.866, -11.729, 7.392], [1.913, -5.961, 7.321], [-5.048, -5.961, 7.321], [-4.157, -2.554, 7.321], [1.022, -9.368, 7.321], [-4.014, -9.87, 9.174], [-3.123, -6.463, 9.174], [-2.233, -3.056, 9.174], [2.947, -9.87, 9.174], [-0.573, -5.31, 9.174], [0.318, -1.903, 9.174], [-2.354, -12.124, 9.174], [-1.464, -8.717, 9.174], [-5.489, -7.664, 9.174], [-4.599, -4.257, 9.174], [0.581, -11.071, 9.174], [1.472, -7.664, 9.174], [0.444, -3.773, 10.923], [-6.498, -3.753, 10.913], [-1.32, -10.561, 10.926], [-0.444, -7.172, 10.943], [-3.015, -8.308, 10.946], [-2.141, -4.912, 10.942], [-1.258, -1.489, 10.922], [-3.908, -11.706, 10.929], [1.928, -5.974, 10.946], [-5.023, -5.972, 10.944], [-4.125, -2.55, 10.949], [1.049, -9.367, 10.957], [-4.014, -9.867, 12.708], [-3.143, -6.469, 12.761], [-2.231, -3.041, 12.71], [2.97, -9.854, 12.691], [-0.654, -5.318, 12.716], [0.307, -1.894, 12.636], [-2.352, -12.105, 12.663], [-1.529, -8.714, 12.729], [-5.498, -7.678, 12.754], [-4.578, -4.266, 12.743], [0.605, -11.066, 12.778], [1.482, -7.665, 12.798], [0.349, -3.73, 14.31], [-6.536, -3.756, 14.292], [-1.336, -10.578, 14.368], [-0.489, -7.197, 14.414], [-2.962, -8.376, 14.678], [-1.97, -4.902, 14.716], [-1.016, -1.501, 14.568], [-3.767, -11.778, 14.565], [1.804, -5.916, 14.57], [-5.182, -5.991, 14.523], [-4.133, -2.607, 14.552], [1.127, -9.363, 14.574], [-3.82, -5.101, 16.706], [-5.052, -7.882, 16.704], [-3.262, -10.337, 16.701], [-1.4, -12.791, 16.756], [-8.143, -8.432, 16.825], [-6.386, -10.868, 16.797], [-4.638, -13.33, 16.557], [-6.957, -5.475, 16.676], [-9.655, -11.044, 16.96], [-7.811, -13.552, 16.891], [-5.822, -16.234, 16.596], [-5.441, -4.538, 19.273], [-6.761, -7.327, 19.301], [-4.912, -9.776, 19.27], [-3.08, -12.29, 19.244], [-9.996, -7.721, 19.248], [-8.088, -10.175, 19.372], [-6.226, -12.634, 19.305], [-4.39, -15.112, 19.226], [-3.573, -7.015, 19.293], [-1.679, -9.564, 19.329], [-7.564, -15.467, 19.263], [-3.722, -5.211, 21.86], [-5.084, -7.998, 21.86], [-3.2, -10.476, 21.86], [-1.317, -12.954, 21.86], [-8.329, -8.308, 21.86], [-6.445, -10.786, 21.86], [-4.562, -13.264, 21.86], [-6.967, -5.521, 21.86], [-9.69, -11.096, 21.86], [-7.807, -13.573, 21.86], [-5.923, -16.051, 21.86], [-5.432, -4.488, 24.373], [-6.793, -7.276, 24.373], [-4.91, -9.754, 24.373], [-3.026, -12.231, 24.373], [-10.038, -7.586, 24.373], [-8.155, -10.063, 24.373], [-6.271, -12.541, 24.373], [-4.388, -15.019, 24.373], [-3.548, -6.966, 24.373], [-1.665, -9.444, 24.373], [-7.633, -15.329, 24.373]]}, "structure_relaxed_by_DFT": {"cell_angstrom": [[-7.852, -3.407, 0.0], [4.289, -10.221, 0.0], [0.0, 0.0, 29.873]], "elements": ["Ti", "Ti", "Ti", "Ti", "Si", "Si", "Si", "Si", "Si", "Si", "Si", "Si", "Ti", "Ti", "Ti", "Ti", "Si", "Si", "Si", "Si", "Si", "Si", "Si", "Si", "Ti", "Ti", "Ti", "Ti", "Si", "Si", "Si", "Si", "Si", "Si", "Si", "Si", "Ti", "Ti", "Ti", "Ti", "Si", "Si", "Si", "Si", "Si", "Si", "Si", "Si", "Ti", "Ti", "Ti", "Ti", "Si", "Si", "Si", "Si", "Si", "Si", "Si", "Si", "Ti", "Ti", "Ti", "Ti", "Si", "Si", "Si", "Si", "Si", "Si", "Si", "Si", "Hf", "Hf", "Hf", "Hf", "Hf", "Hf", "Hf", "Hf", "Hf", "Hf", "Hf", "Hf", "Hf", "Hf", "Hf", "Hf", "Hf", "Hf", "Hf", "Hf", "Hf", "Hf", "Hf", "Hf", "Hf", "Hf", "Hf", "Hf", "Hf", "Hf", "Hf", "Hf", "Hf", "Hf", "Hf", "Hf", "Hf", "Hf", "Hf", "Hf", "Hf", "Hf", "Hf", "Hf"], "positions_angstrom": [[-3.992, -9.877, 5.693], [-3.101, -6.47, 5.693], [-2.21, -3.063, 5.693], [2.969, -9.877, 5.693], [-0.735, -5.268, 5.5], [0.155, -1.861, 5.5], [-2.517, -12.082, 5.5], [-1.626, -8.675, 5.5], [-5.485, -7.667, 5.622], [-4.594, -4.26, 5.622], [0.585, -11.074, 5.622], [1.476, -7.667, 5.622], [0.416, -3.749, 7.372], [-6.545, -3.749, 7.372], [-1.366, -10.563, 7.372], [-0.475, -7.156, 7.372], [-2.975, -8.322, 7.392], [-2.084, -4.915, 7.392], [-1.193, -1.508, 7.392], [-3.866, -11.729, 7.392], [1.913, -5.961, 7.321], [-5.048, -5.961, 7.321], [-4.157, -2.554, 7.321], [1.022, -9.368, 7.321], [-4.014, -9.87, 9.174], [-3.123, -6.463, 9.174], [-2.233, -3.056, 9.174], [2.947, -9.87, 9.174], [-0.573, -5.31, 9.174], [0.318, -1.903, 9.174], [-2.354, -12.124, 9.174], [-1.464, -8.717, 9.174], [-5.489, -7.664, 9.174], [-4.599, -4.257, 9.174], [0.581, -11.071, 9.174], [1.472, -7.664, 9.174], [0.438, -3.769, 10.945], [-6.504, -3.755, 10.929], [-1.332, -10.563, 10.942], [-0.453, -7.161, 10.957], [-3.005, -8.307, 10.962], [-2.126, -4.915, 10.964], [-1.244, -1.499, 10.932], [-3.898, -11.71, 10.938], [1.932, -5.978, 10.964], [-5.019, -5.974, 10.966], [-4.12, -2.556, 10.967], [1.049, -9.37, 10.967], [-3.995, -9.878, 12.758], [-3.127, -6.471, 12.825], [-2.209, -3.043, 12.755], [2.986, -9.869, 12.711], [-0.656, -5.323, 12.754], [0.286, -1.888, 12.668], [-2.38, -12.11, 12.687], [-1.51, -8.713, 12.728], [-5.497, -7.677, 12.794], [-4.57, -4.252, 12.778], [0.616, -11.074, 12.796], [1.496, -7.684, 12.819], [0.347, -3.729, 14.349], [-6.531, -3.76, 14.328], [-1.348, -10.571, 14.394], [-0.452, -7.233, 14.43], [-2.916, -8.4, 14.672], [-1.937, -4.947, 14.763], [-1.028, -1.492, 14.598], [-3.778, -11.809, 14.609], [1.829, -5.931, 14.584], [-5.193, -5.979, 14.546], [-4.138, -2.57, 14.6], [1.167, -9.39, 14.601], [-3.864, -5.06, 16.725], [-5.042, -7.868, 16.721], [-3.276, -10.332, 16.742], [-1.424, -12.786, 16.791], [-8.111, -8.432, 16.871], [-6.369, -10.875, 16.819], [-4.644, -13.34, 16.662], [-6.966, -5.491, 16.732], [-9.671, -11.007, 16.937], [-7.834, -13.511, 16.918], [-5.793, -16.269, 16.638], [-5.477, -4.559, 19.248], [-6.736, -7.355, 19.292], [-4.919, -9.79, 19.253], [-3.123, -12.31, 19.218], [-9.998, -7.739, 19.248], [-8.094, -10.202, 19.348], [-6.226, -12.652, 19.317], [-4.405, -15.143, 19.242], [-3.597, -7.03, 19.258], [-1.717, -9.578, 19.3], [-7.557, -15.486, 19.217], [-3.734, -5.206, 21.86], [-5.096, -7.993, 21.86], [-3.212, -10.471, 21.86], [-1.329, -12.949, 21.86], [-8.34, -8.303, 21.86], [-6.457, -10.781, 21.86], [-4.574, -13.258, 21.86], [-6.979, -5.516, 21.86], [-9.702, -11.09, 21.86], [-7.819, -13.568, 21.86], [-5.935, -16.046, 21.86], [-5.443, -4.483, 24.374], [-6.805, -7.271, 24.374], [-4.922, -9.748, 24.374], [-3.038, -12.226, 24.374], [-10.05, -7.58, 24.374], [-8.166, -10.058, 24.374], [-6.283, -12.536, 24.374], [-4.4, -15.014, 24.374], [-3.56, -6.961, 24.374], [-1.676, -9.439, 24.374], [-7.645, -15.323, 24.374]]}, "notes_on_the_results": {"warnings": ["The ceramic itself would cleave for less than the work of adhesion, at 3.76 J/m².", "By PET-MAD's energies of known phases, these two would react, by 0.52 eV an atom. This is their contact before any new phase has grown."]}, "run_times": ["search of a film's placings with PET-MAD (116 atoms): 84 s on 16 vCPUs (AMD EPYC).", "r²SCAN+rVV10 relaxation of a slab, 5 runs (44 to 116 atoms): 53 to 456 s each on 16 vCPUs (AMD EPYC)."]}